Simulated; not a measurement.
{"formula": "MgRuAs", "space_group": "P-62m", "property": "relaxed structure and formation energy", "method": {"name": "r²SCAN", "program": "dft", "known_error": "On compounds other than oxides and halides in our tests, it missed measured formation enthalpies by 0.06 eV per atom and volumes by 1.6% on average. Its competing phases and elements may have used any of our builds. Put on one zero, their energies agreed within 0.13 meV per atom in nine of ten, but about one magnetic run in fifty ended in another state."}, "notes": ["A learned potential took the relaxation's first steps, and DFT finished it. No distortion of lower symmetry was looked for, except any that an order of spins or orbitals brings, so the crystal may be unstable against one.", "The hull is built from a list of measured and predicted phases of these elements, in the same method. Most of those were relaxed by a learned potential and then loosely by DFT, which in a few left the potential's cell as it was.", "In our tests the cohesive energies of 22 transition metals missed by 0.4 eV per atom on average, and a compound carries its elements' errors in proportion.", "The states at the Fermi level are averaged over about 0.1 eV.", "A label such as As1 counts that element's sites, in the structure's order.", "The formation energy is relative to hcp Mg, hcp Ru and black As (not its usual form)."], "values": {"formation_energy_eV_per_atom": -0.435, "energy_above_hull_meV_per_atom": 81, "cohesive_energy_eV_per_atom": 4.06, "band_gap_eV": 0.0, "states_at_fermi_level_per_eV_per_atom": 0.31, "unenhanced_sommerfeld_coefficient_mJ_per_K2_per_mol_of_atoms": 0.74, "density_g_per_cm3": 7.12, "volume_Å3_per_atom": 15.58, "magnetic_order": "none", "dimensions_of_bonding": 3, "is_polar": false, "nearest_neighbours_Å": {"Ru–As": 2.47, "Mg–As": 2.69}, "neighbours": {"Mg": "5 As (1 at 2.69 and 4 at 2.73 Å) and 6 Ru (2 at 2.94 and 4 at 2.97 Å)", "Ru": "4 As (2 at 2.47 and 2 at 2.55 Å), 2 Ru at 2.91 Å and 6 Mg (2 at 2.94 and 4 at 2.97 Å) [RuAs₄ tetrahedron, angles 94 to 116°]", "As1": "6 Ru at 2.47 Å and 3 Mg at 2.69 Å", "As2": "3 Ru at 2.55 Å and 6 Mg at 2.73 Å"}, "shortest_distances_of_other_pairs_Å": {"Mg–Mg": 3.54}, "lowest_mixture_of_other_formulas": [{"formula": "Mg3As2", "space_group": "Ia-3", "share_of_atoms": 0.556, "formation_energy_eV_per_atom": -0.794, "structure_is_from": "the Materials Project"}, {"formula": "Ru", "share_of_atoms": 0.278}, {"formula": "RuAs2", "space_group": "Pnnm", "share_of_atoms": 0.167, "formation_energy_eV_per_atom": -0.451, "structure_is_from": "the Materials Project"}], "energy_above_that_mixture_meV_per_atom": 81}, "structure": {"cell": {"a": 6.702, "c": 3.605}, "sites": [["Mg", "3f", 0.4017, 0, 0], ["Ru", "3g", 0.749, 0, 0.5], ["As", "1a", 0, 0, 0], ["As", "2d", "1/3", "2/3", 0.5]], "relaxed_in": "r²SCAN", "before_relaxation": {"source": "a calculated one from the Alexandria database", "space_group": "P-62m", "cell": {"a": 6.743, "c": 3.647}, "sites": [["Mg", "3f", 0.4032, 0, 0], ["Ru", "3g", 0.7487, 0, 0.5], ["As", "1a", 0, 0, 0], ["As", "2d", "1/3", "2/3", 0.5]]}}, "notes_on_the_results": {"notes": ["Through its 5 As, Mg shares edges with 6 Mg and 6 Ru, and corners with 10 Mg (Mg–As–Mg 120 to 136°) and 6 Ru. Through its 4 As, Ru shares edges with 6 Mg and 2 Ru, and corners with 6 Mg and 10 Ru (Ru–As–Ru 94 to 140°).", "Another structure of this formula, one from Alexandria in space group P4/nmm, lies 25 meV per atom below the crystal. That structure has a formation energy of −0.461 eV per atom and 17.0 Å³ per atom, and is listed with 6 atoms in its primitive cell. On its own mesh of k-points, that structure's gap is zero in r²SCAN.", "No lower state came from starting with parallel or opposed spins."]}, "run_times": {"relaxation_and_ground_state": ["The learned potential PET-MAD, first guess at the structure, which DFT may not use (9 atoms): 15 s on 4 vCPUs (Intel Xeon).", "r²SCAN single point, 9 runs: from 11 s (9 atoms, 270 k-points, light settings) to 46 s (18 atoms, 135 k-points, spin-polarised, light settings) on 4 vCPUs (Intel Xeon), summing to 4.2 min.", "r²SCAN single point, 3 runs (18 atoms, 180 k-points, spin-polarised, light settings): 11 to 15 s each on 16 vCPUs (AMD EPYC), summing to 38 s.", "r²SCAN relaxation (9 atoms, 360 k-points, 5 steps): 37 s on 4 vCPUs (Intel Xeon).", "r²SCAN single point with band energies (9 atoms, 396 k-points, bands at 148 k-points): 39 s on 4 vCPUs (Intel Xeon).", "Together these used 33 vCPU-minutes."]}}